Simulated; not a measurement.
{"material": "amorphous Lu₀.₅Sr₀.₅O₀.₉₁N₀.₂₃ on 4H-SiC", "family": "amorphous insulators on GaN and silicon carbide", "design": {"channel": "4H-SiC", "host": "Lu", "guest": "Sr", "share": 0.5, "nitrogen": 0.2}, "what": "one periodic stack of amorphous Lu₀.₅Sr₀.₅O₀.₉₁N₀.₂₃ and 4H-SiC(0001), with two interfaces", "formula": "Lu22Sr22C120H24N12O49Si120", "method": "Quenched from the melt with the learned potential PET-MAD, and partly relaxed in r²SCAN with the channel's inner planes held. The barriers use this stack's line-up, HSE06 edges for the channel, and dielectric-dependent PBE0 edges for the vibrating glass. The channel is two mirrored halves, whose backs are capped with hydrogen and face each other across a gap.", "check_against_measurements": {"summary": "Barriers for holes were compared with 18 photoemission values from three groups, mostly of simple oxides on GaN. A change of insulator within one group's values was 0.63 eV off, against 1.03 eV for predicting no change, but among the metal oxides alone it was hardly better than predicting no change. Barriers for electrons failed the same check (1.6 eV off, no better than no change), and oxynitrides, the interface's own dipole and the other properties are unchecked.", "properties": {"barrier for holes": {"bar": "missed, with an error in a change of 0.63 eV, where 0.5 was allowed and predicting no change gives 1.03", "least_change_taken_as_resolved": "0.65 eV"}}, "failed": {"barrier for electrons": "an error in a change of 1.63 eV, against a bar of 0.50 and 1.60 for predicting no change"}}, "known_limit": "Against 12 measured cases on GaN and SiC, ten of this method's conduction edges were within about 0.8 eV, as often high as low. MgO's was about 3 eV too low, and that of an oxide of Al and Ti 1.5 eV too high. So a change in the barrier for electrons between insulators was no better than predicting none.", "caveats": ["By our own rule, a cell is partly crystallised if its cations' strongest Bragg peak is over half a perfect crystal's. Glassy ones have 0.15 to 0.4 of it, and some lie between.", "The hybrid's gaps of these glasses can miss those of real films by about 2 eV either way. Silica's is 9.9 eV against a measured 8.9 (Afanas'ev and Stesmans, 2000), and MgO's barriers on GaN are 2.3 eV for holes and 0.1 for electrons, against a measured 1.2 and 2.8 (Supardan and colleagues, 2019)."], "quench_ps": 13.8, "partly_crystallised": false, "strongest_bragg_peak_of_the_cations": 0.311, "barriers_ev": {"electrons": -0.103, "holes": -0.023}, "r2scan_gap_at_one_k_point_ev": 0.522, "largest_force_left_ev_angstrom": 0.128, "structure_from_learned_potential": {"lattice_angstrom": [[9.228, 5.328, 0.0], [-9.228, 5.328, 0.0], [0.0, 0.0, 48.581]], "sites_fractional": [["Si", 0.004, 0.506, 0.5646], ["Si", 0.1725, 0.8343, 0.5651], ["Si", 0.0022, 0.0035, 0.5587], ["Si", 0.1687, 0.3377, 0.5621], ["Si", 0.3348, 0.6717, 0.5631], ["Si", 0.3266, 0.165, 0.5673], ["Si", 0.4975, 0.4995, 0.5665], ["Si", 0.6641, 0.8305, 0.5648], ["Si", 0.501, 0.0059, 0.5634], ["Si", 0.6633, 0.3364, 0.5669], ["Si", 0.8347, 0.6719, 0.5662], ["Si", 0.8364, 0.1714, 0.564], ["C", 0.1674, 0.6689, 0.5504], ["C", 0.3326, 0.0022, 0.5515], ["C", 0.1666, 0.1705, 0.5502], ["C", 0.3348, 0.5037, 0.5509], ["C", 0.5026, 0.8373, 0.5507], ["C", 0.4957, 0.3322, 0.5525], ["C", 0.6665, 0.6667, 0.5519], ["C", 0.8322, 0.0006, 0.5516], ["C", 0.6702, 0.1721, 0.5513], ["C", 0.8346, 0.504, 0.5525], ["C", 0.0039, 0.8361, 0.5519], ["C", 0.0012, 0.3372, 0.5512], ["Si", 0.1667, 0.6672, 0.5121], ["Si", 0.3334, 0.0008, 0.5127], ["Si", 0.1676, 0.1679, 0.5114], ["Si", 0.3336, 0.5002, 0.5122], ["Si", 0.5004, 0.8339, 0.5122], ["Si", 0.4994, 0.3328, 0.5135], ["Si", 0.6661, 0.6656, 0.513], ["Si", 0.8322, 0.9997, 0.5119], ["Si", 0.6671, 0.1683, 0.5127], ["Si", 0.8328, 0.5005, 0.5133], ["Si", 0.0007, 0.8331, 0.5122], ["Si", 0.0001, 0.3344, 0.5121], ["C", 0.1667, 0.5, 0.4994], ["C", 0.3333, 0.8333, 0.4994], ["C", 0.1667, 1.0, 0.4994], ["C", 0.3333, 0.3333, 0.4994], ["C", 0.5, 0.6667, 0.4994], ["C", 0.5, 0.1667, 0.4994], ["C", 0.6667, 0.5, 0.4994], ["C", 0.8333, 0.8333, 0.4994], ["C", 0.6667, 1.0, 0.4994], ["C", 0.8333, 0.3333, 0.4994], ["C", 0.0, 0.6667, 0.4994], ["C", 0.0, 0.1667, 0.4994], ["Si", 0.1667, 0.5, 0.4604], ["Si", 0.3333, 0.8333, 0.4604], ["Si", 0.1667, 1.0, 0.4604], ["Si", 0.3333, 0.3333, 0.4604], ["Si", 0.5, 0.6667, 0.4604], ["Si", 0.5, 0.1667, 0.4604], ["Si", 0.6667, 0.5, 0.4604], ["Si", 0.8333, 0.8333, 0.4604], ["Si", 0.6667, 1.0, 0.4604], ["Si", 0.8333, 0.3333, 0.4604], ["Si", 0.0, 0.6667, 0.4604], ["Si", 0.0, 0.1667, 0.4604], ["C", 0.1667, 0.6667, 0.4475], ["C", 0.3333, 0.0, 0.4475], ["C", 0.1667, 0.1667, 0.4475], ["C", 0.3333, 0.5, 0.4475], ["C", 0.5, 0.8333, 0.4475], ["C", 0.5, 0.3333, 0.4475], ["C", 0.6667, 0.6667, 0.4475], ["C", 0.8333, 0.0, 0.4475], ["C", 0.6667, 0.1667, 0.4475], ["C", 0.8333, 0.5, 0.4475], ["C", 0.0, 0.8333, 0.4475], ["C", 0.0, 0.3333, 0.4475], ["Si", 0.1667, 0.6667, 0.4086], ["Si", 0.3333, 0.0, 0.4086], ["Si", 0.1667, 0.1667, 0.4086], ["Si", 0.3333, 0.5, 0.4086], ["Si", 0.5, 0.8333, 0.4086], ["Si", 0.5, 0.3333, 0.4086], ["Si", 0.6667, 0.6667, 0.4086], ["Si", 0.8333, 0.0, 0.4086], ["Si", 0.6667, 0.1667, 0.4086], ["Si", 0.8333, 0.5, 0.4086], ["Si", 0.0, 0.8333, 0.4086], ["Si", 0.0, 0.3333, 0.4086], ["C", 1.0, 0.5, 0.3958], ["C", 0.1667, 0.8333, 0.3958], ["C", 0.0, 0.0, 0.3958], ["C", 0.1667, 0.3333, 0.3958], ["C", 0.3333, 0.6667, 0.3958], ["C", 0.3333, 0.1667, 0.3958], ["C", 0.5, 0.5, 0.3958], ["C", 0.6667, 0.8333, 0.3958], ["C", 0.5, 1.0, 0.3958], ["C", 0.6667, 0.3333, 0.3958], ["C", 0.8333, 0.6667, 0.3958], ["C", 0.8333, 0.1667, 0.3958], ["Si", 1.0, 0.5, 0.3568], ["Si", 0.1667, 0.8333, 0.3568], ["Si", 0.0, 0.0, 0.3568], ["Si", 0.1667, 0.3333, 0.3568], ["Si", 0.3333, 0.6667, 0.3568], ["Si", 0.3333, 0.1667, 0.3568], ["Si", 0.5, 0.5, 0.3568], ["Si", 0.6667, 0.8333, 0.3568], ["Si", 0.5, 1.0, 0.3568], ["Si", 0.6667, 0.3333, 0.3568], ["Si", 0.8333, 0.6667, 0.3568], ["Si", 0.8333, 0.1667, 0.3568], ["C", 0.1667, 0.6667, 0.3438], ["C", 0.3333, 0.0, 0.3438], ["C", 0.1667, 0.1667, 0.3438], ["C", 0.3333, 0.5, 0.3438], ["C", 0.5, 0.8333, 0.3438], ["C", 0.5, 0.3333, 0.3438], ["C", 0.6667, 0.6667, 0.3438], ["C", 0.8333, 0.0, 0.3438], ["C", 0.6667, 0.1667, 0.3438], ["C", 0.8333, 0.5, 0.3438], ["C", 0.0, 0.8333, 0.3438], ["C", 0.0, 0.3333, 0.3438], ["H", 0.1667, 0.6667, 0.3218], ["H", 0.3333, 0.0, 0.3218], ["H", 0.1667, 0.1667, 0.3218], ["H", 0.3333, 0.5, 0.3218], ["H", 0.5, 0.8333, 0.3218], ["H", 0.5, 0.3333, 0.3218], ["H", 0.6667, 0.6667, 0.3218], ["H", 0.8333, 0.0, 0.3218], ["H", 0.6667, 0.1667, 0.3218], ["H", 0.8333, 0.5, 0.3218], ["H", 0.0, 0.8333, 0.3218], ["H", 0.0, 0.3333, 0.3218], ["Si", 0.9951, 0.5046, 0.9981], ["Si", 0.1654, 0.8309, 0.0082], ["Si", 0.0075, 0.9994, 0.9982], ["Si", 0.1697, 0.3358, 0.9994], ["Si", 0.3304, 0.6642, 0.9982], ["Si", 0.335, 0.1699, 0.0082], ["Si", 0.4983, 0.5014, 0.9994], ["Si", 0.6663, 0.8322, 0.9987], ["Si", 0.5012, 0.9966, 0.998], ["Si", 0.6564, 0.3246, 0.9986], ["Si", 0.8256, 0.6598, 0.9988], ["Si", 0.8352, 0.1697, 0.9963], ["C", 0.166, 0.6651, 0.0134], ["C", 0.3343, 0.0004, 0.0128], ["C", 0.1658, 0.1664, 0.0135], ["C", 0.3332, 0.501, 0.0129], ["C", 0.4979, 0.8309, 0.0121], ["C", 0.4992, 0.3364, 0.0144], ["C", 0.6654, 0.666, 0.0128], ["C", 0.8382, 0.0011, 0.0108], ["C", 0.6653, 0.1631, 0.0122], ["C", 0.8266, 0.4954, 0.0122], ["C", 0.9965, 0.8289, 0.0126], ["C", 0.0015, 0.3376, 0.0113], ["Si", 0.1664, 0.6651, 0.0525], ["Si", 0.3347, 0.0001, 0.0532], ["Si", 0.1655, 0.1672, 0.0527], ["Si", 0.3338, 0.5009, 0.0515], ["Si", 0.5006, 0.833, 0.051], ["Si", 0.5008, 0.3351, 0.0529], ["Si", 0.6661, 0.6664, 0.0514], ["Si", 0.834, 0.0006, 0.0505], ["Si", 0.6676, 0.1659, 0.0509], ["Si", 0.8317, 0.4983, 0.0511], ["Si", 0.9977, 0.8319, 0.0524], ["Si", 0.9995, 0.3342, 0.0507], ["C", 0.1667, 0.5, 0.0647], ["C", 0.3333, 0.8333, 0.0647], ["C", 0.1667, 1.0, 0.0647], ["C", 0.3333, 0.3333, 0.0647], ["C", 0.5, 0.6667, 0.0647], ["C", 0.5, 0.1667, 0.0647], ["C", 0.6667, 0.5, 0.0647], ["C", 0.8333, 0.8333, 0.0647], ["C", 0.6667, 1.0, 0.0647], ["C", 0.8333, 0.3333, 0.0647], ["C", 0.0, 0.6667, 0.0647], ["C", 0.0, 0.1667, 0.0647], ["Si", 0.1667, 0.5, 0.1037], ["Si", 0.3333, 0.8333, 0.1037], ["Si", 0.1667, 1.0, 0.1037], ["Si", 0.3333, 0.3333, 0.1037], ["Si", 0.5, 0.6667, 0.1037], ["Si", 0.5, 0.1667, 0.1037], ["Si", 0.6667, 0.5, 0.1037], ["Si", 0.8333, 0.8333, 0.1037], ["Si", 0.6667, 1.0, 0.1037], ["Si", 0.8333, 0.3333, 0.1037], ["Si", 0.0, 0.6667, 0.1037], ["Si", 0.0, 0.1667, 0.1037], ["C", 0.1667, 0.6667, 0.1166], ["C", 0.3333, 0.0, 0.1166], ["C", 0.1667, 0.1667, 0.1166], ["C", 0.3333, 0.5, 0.1166], ["C", 0.5, 0.8333, 0.1166], ["C", 0.5, 0.3333, 0.1166], ["C", 0.6667, 0.6667, 0.1166], ["C", 0.8333, 0.0, 0.1166], ["C", 0.6667, 0.1667, 0.1166], ["C", 0.8333, 0.5, 0.1166], ["C", 0.0, 0.8333, 0.1166], ["C", 0.0, 0.3333, 0.1166], ["Si", 0.1667, 0.6667, 0.1555], ["Si", 0.3333, 0.0, 0.1555], ["Si", 0.1667, 0.1667, 0.1555], ["Si", 0.3333, 0.5, 0.1555], ["Si", 0.5, 0.8333, 0.1555], ["Si", 0.5, 0.3333, 0.1555], ["Si", 0.6667, 0.6667, 0.1555], ["Si", 0.8333, 0.0, 0.1555], ["Si", 0.6667, 0.1667, 0.1555], ["Si", 0.8333, 0.5, 0.1555], ["Si", 0.0, 0.8333, 0.1555], ["Si", 0.0, 0.3333, 0.1555], ["C", 1.0, 0.5, 0.1683], ["C", 0.1667, 0.8333, 0.1683], ["C", 0.0, 0.0, 0.1683], ["C", 0.1667, 0.3333, 0.1683], ["C", 0.3333, 0.6667, 0.1683], ["C", 0.3333, 0.1667, 0.1683], ["C", 0.5, 0.5, 0.1683], ["C", 0.6667, 0.8333, 0.1683], ["C", 0.5, 1.0, 0.1683], ["C", 0.6667, 0.3333, 0.1683], ["C", 0.8333, 0.6667, 0.1683], ["C", 0.8333, 0.1667, 0.1683], ["Si", 1.0, 0.5, 0.2073], ["Si", 0.1667, 0.8333, 0.2073], ["Si", 0.0, 0.0, 0.2073], ["Si", 0.1667, 0.3333, 0.2073], ["Si", 0.3333, 0.6667, 0.2073], ["Si", 0.3333, 0.1667, 0.2073], ["Si", 0.5, 0.5, 0.2073], ["Si", 0.6667, 0.8333, 0.2073], ["Si", 0.5, 1.0, 0.2073], ["Si", 0.6667, 0.3333, 0.2073], ["Si", 0.8333, 0.6667, 0.2073], ["Si", 0.8333, 0.1667, 0.2073], ["C", 0.1667, 0.6667, 0.2203], ["C", 0.3333, 0.0, 0.2203], ["C", 0.1667, 0.1667, 0.2203], ["C", 0.3333, 0.5, 0.2203], ["C", 0.5, 0.8333, 0.2203], ["C", 0.5, 0.3333, 0.2203], ["C", 0.6667, 0.6667, 0.2203], ["C", 0.8333, 0.0, 0.2203], ["C", 0.6667, 0.1667, 0.2203], ["C", 0.8333, 0.5, 0.2203], ["C", 0.0, 0.8333, 0.2203], ["C", 0.0, 0.3333, 0.2203], ["H", 0.1667, 0.6667, 0.2423], ["H", 0.3333, 0.0, 0.2423], ["H", 0.1667, 0.1667, 0.2423], ["H", 0.3333, 0.5, 0.2423], ["H", 0.5, 0.8333, 0.2423], ["H", 0.5, 0.3333, 0.2423], ["H", 0.6667, 0.6667, 0.2423], ["H", 0.8333, 0.0, 0.2423], ["H", 0.6667, 0.1667, 0.2423], ["H", 0.8333, 0.5, 0.2423], ["H", 0.0, 0.8333, 0.2423], ["H", 0.0, 0.3333, 0.2423], ["O", 0.3872, 0.1304, 0.7079], ["Sr", 0.2529, 0.7823, 0.7986], ["Sr", 0.5825, 0.3705, 0.806], ["O", 0.437, 0.2599, 0.8552], ["Lu", 0.6736, 0.5353, 0.627], ["Lu", 0.6572, 0.087, 0.815], ["N", 0.8381, 0.1783, 0.9617], ["Lu", 0.2728, 0.9024, 0.7061], ["O", 0.0453, 0.9954, 0.9658], ["O", 0.4972, 0.3594, 0.6515], ["O", 0.1022, 0.95, 0.7187], ["Lu", 0.6509, 0.9983, 0.6209], ["O", 0.9229, 0.8156, 0.906], ["O", 0.2665, 0.0253, 0.9091], ["O", 0.4986, 0.4727, 0.9089], ["O", 0.8469, 0.1732, 0.5979], ["O", 0.07, 0.1754, 0.9041], ["O", 0.2988, 0.3696, 0.7131], ["O", 0.8911, 0.8036, 0.763], ["N", 0.6614, 0.3423, 0.6017], ["Lu", 0.9518, 0.6246, 0.6823], ["O", 0.4984, 0.496, 0.9659], ["O", 0.6761, 0.1595, 0.7235], ["Sr", 0.6239, 0.8898, 0.6849], ["O", 0.2822, 0.3304, 0.8162], ["N", 0.4877, 0.5051, 0.601], ["O", 0.3366, 0.6831, 0.5961], ["Sr", 0.4817, 0.6742, 0.9349], ["O", 0.0643, 0.3599, 0.8471], ["Lu", 0.6518, 0.1543, 0.9405], ["O", 0.36, 0.1605, 0.779], ["Sr", 0.0636, 0.7889, 0.9427], ["Lu", 0.6439, 0.6561, 0.7676], ["N", 0.9779, 0.4759, 0.7068], ["O", 0.8256, 0.6621, 0.9652], ["O", 0.0186, 0.5059, 0.5984], ["O", 0.8153, 0.667, 0.7063], ["N", 0.9361, 0.1038, 0.7007], ["Lu", 0.1417, 0.9791, 0.7644], ["Sr", 0.4568, 0.1285, 0.6366], ["Sr", 0.5551, 0.4697, 0.6967], ["O", 0.1014, 0.0737, 0.8468], ["N", 0.2382, 0.4879, 0.643], ["Sr", 0.009, 0.2209, 0.6428], ["O", 0.4339, 0.9975, 0.8314], ["Sr", 0.8918, 0.5555, 0.7514], ["O", 0.1822, 0.324, 0.9666], ["Sr", 0.3071, 0.3636, 0.7634], ["O", 0.4821, 0.9887, 0.9652], ["O", 0.1694, 0.1386, 0.6548], ["Lu", 0.4673, 0.6598, 0.6286], ["O", 0.1712, 0.819, 0.5984], ["O", 0.0657, 0.1309, 0.7739], ["Sr", 0.31, 0.2311, 0.9412], ["O", 0.6647, 0.0319, 0.9054], ["Sr", 0.0424, 0.3793, 0.9391], ["Lu", 0.478, 0.8393, 0.7497], ["O", 0.8083, 0.0234, 0.8296], ["Sr", 0.2682, 0.335, 0.8693], ["Lu", 0.1732, 0.1583, 0.6979], ["O", 0.2824, 0.8821, 0.751], ["Lu", 0.5172, 0.1883, 0.7453], ["Sr", 0.0631, 0.9185, 0.6253], ["Lu", 0.0412, 0.1933, 0.8149], ["Lu", 0.3221, 0.3291, 0.6276], ["O", 0.6634, 0.8353, 0.5985], ["O", 0.8457, 0.6947, 0.5993], ["Lu", 0.1884, 0.6665, 0.6269], ["O", 0.6611, 0.8232, 0.9656], ["N", 0.6509, 0.6159, 0.8125], ["Lu", 0.8362, 0.2488, 0.6947], ["O", 0.1357, 0.914, 0.8052], ["O", 0.0027, 0.5381, 0.9654], ["Sr", 0.4281, 0.5988, 0.8216], ["O", 0.4701, 0.8503, 0.6448], ["O", 0.3086, 0.6506, 0.9654], ["N", 0.2837, 0.1467, 0.601], ["O", 0.8488, 0.5214, 0.6474], ["Sr", 0.8893, 0.8307, 0.8178], ["O", 0.154, 0.7866, 0.6647], ["Sr", 0.8587, 0.1535, 0.8739], ["Lu", 0.876, 0.87, 0.721], ["Sr", 0.6551, 0.4565, 0.8726], ["Lu", 0.0875, 0.9991, 0.8882], ["Sr", 0.2331, 0.5383, 0.6955], ["O", 0.3983, 0.7959, 0.7083], ["Lu", 0.6661, 0.482, 0.9396], ["O", 0.891, 0.2599, 0.7956], ["O", 0.5059, 0.0179, 0.5966], ["O", 0.5857, 0.0404, 0.7744], ["Sr", 0.8506, 0.9762, 0.9361], ["Sr", 0.839, 0.1174, 0.7539], ["O", 0.6987, 0.3402, 0.9099], ["Lu", 0.2985, 0.1106, 0.8228], ["O", 0.6253, 0.6757, 0.6577], ["O", 0.0063, 0.5963, 0.7985], ["N", 0.6046, 0.4331, 0.7542], ["N", 0.7517, 0.169, 0.6526], ["Lu", 0.9374, 0.4214, 0.8233], ["N", 0.6102, 0.3058, 0.9653], ["O", 0.725, 0.2912, 0.8389], ["Lu", 0.8328, 0.354, 0.6228], ["N", 0.4279, 0.6543, 0.7749], ["O", 0.6738, 0.8427, 0.7367], ["Sr", 0.482, 0.0842, 0.8802]]}, "structure_after_r2scan": {"lattice_angstrom": [[9.228, 5.328, 0.0], [-9.228, 5.328, 0.0], [0.0, 0.0, 48.581]], "sites_fractional": [["Si", 0.0029, 0.5029, 0.5642], ["Si", 0.1709, 0.8308, 0.5653], ["Si", 0.0069, 0.0043, 0.5589], ["Si", 0.169, 0.3364, 0.5571], ["Si", 0.3346, 0.6715, 0.5634], ["Si", 0.3197, 0.1626, 0.5664], ["Si", 0.5005, 0.497, 0.567], ["Si", 0.6642, 0.8293, 0.5648], ["Si", 0.4988, 0.0053, 0.5646], ["Si", 0.6646, 0.3345, 0.5673], ["Si", 0.834, 0.671, 0.5659], ["Si", 0.8355, 0.1679, 0.564], ["C", 0.1671, 0.6666, 0.5505], ["C", 0.3306, 0.0009, 0.552], ["C", 0.1664, 0.1706, 0.5482], ["C", 0.3364, 0.5032, 0.5515], ["C", 0.502, 0.8373, 0.5512], ["C", 0.4949, 0.329, 0.5528], ["C", 0.6659, 0.6653, 0.5518], ["C", 0.8344, 0.9989, 0.552], ["C", 0.6693, 0.1691, 0.5518], ["C", 0.8347, 0.5032, 0.5525], ["C", 0.0042, 0.8349, 0.552], ["C", 0.0, 0.3343, 0.5508], ["Si", 0.1667, 0.6673, 0.5122], ["Si", 0.3335, 0.0005, 0.513], ["Si", 0.1672, 0.1673, 0.5102], ["Si", 0.3345, 0.5007, 0.5119], ["Si", 0.5002, 0.8342, 0.5126], ["Si", 0.4994, 0.332, 0.5137], ["Si", 0.666, 0.6652, 0.5131], ["Si", 0.8328, 0.9991, 0.5121], ["Si", 0.6667, 0.1674, 0.513], ["Si", 0.8329, 0.5007, 0.5134], ["Si", 0.0006, 0.833, 0.5122], ["Si", 0.9994, 0.3337, 0.5115], ["C", 0.1667, 0.5, 0.4994], ["C", 0.3333, 0.8333, 0.4994], ["C", 0.1667, 1.0, 0.4994], ["C", 0.3333, 0.3333, 0.4994], ["C", 0.5, 0.6667, 0.4994], ["C", 0.5, 0.1667, 0.4994], ["C", 0.6667, 0.5, 0.4994], ["C", 0.8333, 0.8333, 0.4994], ["C", 0.6667, 1.0, 0.4994], ["C", 0.8333, 0.3333, 0.4994], ["C", 0.0, 0.6667, 0.4994], ["C", 0.0, 0.1667, 0.4994], ["Si", 0.1667, 0.5, 0.4604], ["Si", 0.3333, 0.8333, 0.4604], ["Si", 0.1667, 1.0, 0.4604], ["Si", 0.3333, 0.3333, 0.4604], ["Si", 0.5, 0.6667, 0.4604], ["Si", 0.5, 0.1667, 0.4604], ["Si", 0.6667, 0.5, 0.4604], ["Si", 0.8333, 0.8333, 0.4604], ["Si", 0.6667, 1.0, 0.4604], ["Si", 0.8333, 0.3333, 0.4604], ["Si", 0.0, 0.6667, 0.4604], ["Si", 0.0, 0.1667, 0.4604], ["C", 0.1667, 0.6667, 0.4475], ["C", 0.3333, 0.0, 0.4475], ["C", 0.1667, 0.1667, 0.4475], ["C", 0.3333, 0.5, 0.4475], ["C", 0.5, 0.8333, 0.4475], ["C", 0.5, 0.3333, 0.4475], ["C", 0.6667, 0.6667, 0.4475], ["C", 0.8333, 0.0, 0.4475], ["C", 0.6667, 0.1667, 0.4475], ["C", 0.8333, 0.5, 0.4475], ["C", 0.0, 0.8333, 0.4475], ["C", 0.0, 0.3333, 0.4475], ["Si", 0.1667, 0.6667, 0.4086], ["Si", 0.3333, 0.0, 0.4086], ["Si", 0.1667, 0.1667, 0.4086], ["Si", 0.3333, 0.5, 0.4086], ["Si", 0.5, 0.8333, 0.4086], ["Si", 0.5, 0.3333, 0.4086], ["Si", 0.6667, 0.6667, 0.4086], ["Si", 0.8333, 0.0, 0.4086], ["Si", 0.6667, 0.1667, 0.4086], ["Si", 0.8333, 0.5, 0.4086], ["Si", 0.0, 0.8333, 0.4086], ["Si", 0.0, 0.3333, 0.4086], ["C", 1.0, 0.5, 0.3958], ["C", 0.1667, 0.8333, 0.3958], ["C", 0.0, 0.0, 0.3958], ["C", 0.1667, 0.3333, 0.3958], ["C", 0.3333, 0.6667, 0.3958], ["C", 0.3333, 0.1667, 0.3958], ["C", 0.5, 0.5, 0.3958], ["C", 0.6667, 0.8333, 0.3958], ["C", 0.5, 1.0, 0.3958], ["C", 0.6667, 0.3333, 0.3958], ["C", 0.8333, 0.6667, 0.3958], ["C", 0.8333, 0.1667, 0.3958], ["Si", 1.0, 0.5, 0.3568], ["Si", 0.1667, 0.8333, 0.3568], ["Si", 0.0, 0.0, 0.3568], ["Si", 0.1667, 0.3333, 0.3568], ["Si", 0.3333, 0.6667, 0.3568], ["Si", 0.3333, 0.1667, 0.3568], ["Si", 0.5, 0.5, 0.3568], ["Si", 0.6667, 0.8333, 0.3568], ["Si", 0.5, 1.0, 0.3568], ["Si", 0.6667, 0.3333, 0.3568], ["Si", 0.8333, 0.6667, 0.3568], ["Si", 0.8333, 0.1667, 0.3568], ["C", 0.1667, 0.6667, 0.3438], ["C", 0.3333, 0.0, 0.3438], ["C", 0.1667, 0.1667, 0.3438], ["C", 0.3333, 0.5, 0.3438], ["C", 0.5, 0.8333, 0.3438], ["C", 0.5, 0.3333, 0.3438], ["C", 0.6667, 0.6667, 0.3438], ["C", 0.8333, 0.0, 0.3438], ["C", 0.6667, 0.1667, 0.3438], ["C", 0.8333, 0.5, 0.3438], ["C", 0.0, 0.8333, 0.3438], ["C", 0.0, 0.3333, 0.3438], ["H", 0.1667, 0.6667, 0.3218], ["H", 0.3333, 0.0, 0.3218], ["H", 0.1667, 0.1667, 0.3218], ["H", 0.3333, 0.5, 0.3218], ["H", 0.5, 0.8333, 0.3218], ["H", 0.5, 0.3333, 0.3218], ["H", 0.6667, 0.6667, 0.3218], ["H", 0.8333, 0.0, 0.3218], ["H", 0.6667, 0.1667, 0.3218], ["H", 0.8333, 0.5, 0.3218], ["H", 0.0, 0.8333, 0.3218], ["H", 0.0, 0.3333, 0.3218], ["Si", 0.9944, 0.5026, 0.9983], ["Si", 0.1649, 0.8299, 0.0091], ["Si", 0.0074, 0.9981, 0.9984], ["Si", 0.1694, 0.3358, 0.9988], ["Si", 0.3307, 0.6642, 0.9981], ["Si", 0.335, 0.1691, 0.0088], ["Si", 0.4984, 0.5005, 0.9995], ["Si", 0.6646, 0.8301, 0.9988], ["Si", 0.5007, 0.9954, 0.9981], ["Si", 0.655, 0.3226, 0.9984], ["Si", 0.8248, 0.6584, 0.9991], ["Si", 0.8346, 0.1674, 0.9964], ["C", 0.1655, 0.6644, 0.0133], ["C", 0.3338, 0.9993, 0.0131], ["C", 0.166, 0.1663, 0.0132], ["C", 0.3329, 0.5003, 0.0127], ["C", 0.4975, 0.8304, 0.0123], ["C", 0.499, 0.3354, 0.0145], ["C", 0.6649, 0.6652, 0.013], ["C", 0.8374, 0.9991, 0.0108], ["C", 0.665, 0.162, 0.0122], ["C", 0.8261, 0.4939, 0.0123], ["C", 0.9962, 0.8279, 0.0129], ["C", 0.0011, 0.3359, 0.0112], ["Si", 0.1662, 0.6648, 0.0525], ["Si", 0.3348, 0.0001, 0.0535], ["Si", 0.1657, 0.1675, 0.0526], ["Si", 0.3338, 0.5009, 0.0512], ["Si", 0.5007, 0.8329, 0.051], ["Si", 0.5006, 0.3352, 0.0529], ["Si", 0.6657, 0.6661, 0.0514], ["Si", 0.8339, 0.0001, 0.0503], ["Si", 0.6677, 0.1657, 0.0508], ["Si", 0.8312, 0.4975, 0.051], ["Si", 0.9974, 0.8314, 0.0525], ["Si", 0.9995, 0.334, 0.0505], ["C", 0.1667, 0.5, 0.0647], ["C", 0.3333, 0.8333, 0.0647], ["C", 0.1667, 1.0, 0.0647], ["C", 0.3333, 0.3333, 0.0647], ["C", 0.5, 0.6667, 0.0647], ["C", 0.5, 0.1667, 0.0647], ["C", 0.6667, 0.5, 0.0647], ["C", 0.8333, 0.8333, 0.0647], ["C", 0.6667, 1.0, 0.0647], ["C", 0.8333, 0.3333, 0.0647], ["C", 0.0, 0.6667, 0.0647], ["C", 0.0, 0.1667, 0.0647], ["Si", 0.1667, 0.5, 0.1037], ["Si", 0.3333, 0.8333, 0.1037], ["Si", 0.1667, 1.0, 0.1037], ["Si", 0.3333, 0.3333, 0.1037], ["Si", 0.5, 0.6667, 0.1037], ["Si", 0.5, 0.1667, 0.1037], ["Si", 0.6667, 0.5, 0.1037], ["Si", 0.8333, 0.8333, 0.1037], ["Si", 0.6667, 1.0, 0.1037], ["Si", 0.8333, 0.3333, 0.1037], ["Si", 0.0, 0.6667, 0.1037], ["Si", 0.0, 0.1667, 0.1037], ["C", 0.1667, 0.6667, 0.1166], ["C", 0.3333, 0.0, 0.1166], ["C", 0.1667, 0.1667, 0.1166], ["C", 0.3333, 0.5, 0.1166], ["C", 0.5, 0.8333, 0.1166], ["C", 0.5, 0.3333, 0.1166], ["C", 0.6667, 0.6667, 0.1166], ["C", 0.8333, 0.0, 0.1166], ["C", 0.6667, 0.1667, 0.1166], ["C", 0.8333, 0.5, 0.1166], ["C", 0.0, 0.8333, 0.1166], ["C", 0.0, 0.3333, 0.1166], ["Si", 0.1667, 0.6667, 0.1555], ["Si", 0.3333, 0.0, 0.1555], ["Si", 0.1667, 0.1667, 0.1555], ["Si", 0.3333, 0.5, 0.1555], ["Si", 0.5, 0.8333, 0.1555], ["Si", 0.5, 0.3333, 0.1555], ["Si", 0.6667, 0.6667, 0.1555], ["Si", 0.8333, 0.0, 0.1555], ["Si", 0.6667, 0.1667, 0.1555], ["Si", 0.8333, 0.5, 0.1555], ["Si", 0.0, 0.8333, 0.1555], ["Si", 0.0, 0.3333, 0.1555], ["C", 1.0, 0.5, 0.1683], ["C", 0.1667, 0.8333, 0.1683], ["C", 0.0, 0.0, 0.1683], ["C", 0.1667, 0.3333, 0.1683], ["C", 0.3333, 0.6667, 0.1683], ["C", 0.3333, 0.1667, 0.1683], ["C", 0.5, 0.5, 0.1683], ["C", 0.6667, 0.8333, 0.1683], ["C", 0.5, 1.0, 0.1683], ["C", 0.6667, 0.3333, 0.1683], ["C", 0.8333, 0.6667, 0.1683], ["C", 0.8333, 0.1667, 0.1683], ["Si", 1.0, 0.5, 0.2073], ["Si", 0.1667, 0.8333, 0.2073], ["Si", 0.0, 0.0, 0.2073], ["Si", 0.1667, 0.3333, 0.2073], ["Si", 0.3333, 0.6667, 0.2073], ["Si", 0.3333, 0.1667, 0.2073], ["Si", 0.5, 0.5, 0.2073], ["Si", 0.6667, 0.8333, 0.2073], ["Si", 0.5, 1.0, 0.2073], ["Si", 0.6667, 0.3333, 0.2073], ["Si", 0.8333, 0.6667, 0.2073], ["Si", 0.8333, 0.1667, 0.2073], ["C", 0.1667, 0.6667, 0.2203], ["C", 0.3333, 0.0, 0.2203], ["C", 0.1667, 0.1667, 0.2203], ["C", 0.3333, 0.5, 0.2203], ["C", 0.5, 0.8333, 0.2203], ["C", 0.5, 0.3333, 0.2203], ["C", 0.6667, 0.6667, 0.2203], ["C", 0.8333, 0.0, 0.2203], ["C", 0.6667, 0.1667, 0.2203], ["C", 0.8333, 0.5, 0.2203], ["C", 0.0, 0.8333, 0.2203], ["C", 0.0, 0.3333, 0.2203], ["H", 0.1667, 0.6667, 0.2423], ["H", 0.3333, 0.0, 0.2423], ["H", 0.1667, 0.1667, 0.2423], ["H", 0.3333, 0.5, 0.2423], ["H", 0.5, 0.8333, 0.2423], ["H", 0.5, 0.3333, 0.2423], ["H", 0.6667, 0.6667, 0.2423], ["H", 0.8333, 0.0, 0.2423], ["H", 0.6667, 0.1667, 0.2423], ["H", 0.8333, 0.5, 0.2423], ["H", 0.0, 0.8333, 0.2423], ["H", 0.0, 0.3333, 0.2423], ["O", 0.4283, 0.0961, 0.706], ["Sr", 0.2539, 0.7441, 0.7982], ["Sr", 0.5769, 0.3366, 0.8076], ["O", 0.437, 0.2186, 0.8573], ["Lu", 0.6826, 0.5309, 0.6276], ["Lu", 0.6621, 0.0578, 0.8155], ["N", 0.8364, 0.172, 0.9618], ["Lu", 0.2837, 0.8743, 0.7073], ["O", 0.0471, 0.9936, 0.9661], ["O", 0.5117, 0.3429, 0.6527], ["O", 0.1101, 0.9259, 0.7193], ["Lu", 0.6499, 0.998, 0.6207], ["O", 0.9117, 0.7985, 0.9078], ["O", 0.2496, 0.0, 0.9103], ["O", 0.4957, 0.4433, 0.9089], ["O", 0.8518, 0.1706, 0.5978], ["O", 0.0626, 0.1612, 0.9039], ["O", 0.2984, 0.3315, 0.7136], ["O", 0.895, 0.7722, 0.764], ["N", 0.6693, 0.3417, 0.6018], ["Lu", 0.9695, 0.6152, 0.6817], ["O", 0.5009, 0.4934, 0.9662], ["O", 0.7417, 0.2199, 0.732], ["Sr", 0.6384, 0.8668, 0.6842], ["O", 0.2917, 0.2986, 0.8175], ["N", 0.4939, 0.4969, 0.6015], ["O", 0.3351, 0.6791, 0.5964], ["Sr", 0.4796, 0.6586, 0.9358], ["O", 0.0762, 0.348, 0.8464], ["Lu", 0.6534, 0.1518, 0.9406], ["O", 0.3606, 0.1213, 0.7801], ["Sr", 0.0642, 0.7845, 0.9437], ["Lu", 0.6498, 0.6191, 0.7693], ["N", 0.0062, 0.4624, 0.7013], ["O", 0.8255, 0.6616, 0.9657], ["O", 0.0187, 0.4924, 0.5976], ["O", 0.8157, 0.6255, 0.707], ["N", 0.9257, 0.0672, 0.7033], ["Lu", 0.1402, 0.9382, 0.7658], ["Sr", 0.4466, 0.0918, 0.6486], ["Sr", 0.5565, 0.4222, 0.7001], ["O", 0.1025, 0.0435, 0.847], ["N", 0.2434, 0.4706, 0.6412], ["Sr", 0.0178, 0.2106, 0.6394], ["O", 0.4364, 0.9609, 0.832], ["Sr", 0.883, 0.4899, 0.7483], ["O", 0.1808, 0.3239, 0.9659], ["Sr", 0.3103, 0.3276, 0.7641], ["O", 0.4792, 0.9888, 0.9654], ["O", 0.1729, 0.1225, 0.6558], ["Lu", 0.4707, 0.655, 0.6277], ["O", 0.1668, 0.8096, 0.5986], ["O", 0.0667, 0.092, 0.7772], ["Sr", 0.3077, 0.2247, 0.9412], ["O", 0.655, 0.021, 0.9057], ["Sr", 0.0322, 0.3733, 0.9382], ["Lu", 0.4798, 0.7976, 0.7506], ["O", 0.8108, 0.0014, 0.8331], ["Sr", 0.2762, 0.306, 0.8698], ["Lu", 0.1519, 0.1248, 0.6985], ["O", 0.285, 0.8476, 0.7518], ["Lu", 0.5291, 0.1558, 0.7472], ["Sr", 0.0529, 0.8936, 0.6273], ["Lu", 0.0474, 0.1683, 0.8168], ["Lu", 0.3351, 0.3177, 0.6291], ["O", 0.6621, 0.8335, 0.5985], ["O", 0.8436, 0.6958, 0.5989], ["Lu", 0.1775, 0.6471, 0.6267], ["O", 0.6559, 0.8191, 0.9657], ["N", 0.6572, 0.5846, 0.8147], ["Lu", 0.854, 0.2347, 0.6959], ["O", 0.1346, 0.8721, 0.8073], ["O", 0.0025, 0.5348, 0.9656], ["Sr", 0.4309, 0.5674, 0.8224], ["O", 0.4811, 0.847, 0.646], ["O", 0.31, 0.653, 0.9653], ["N", 0.2416, 0.1385, 0.5986], ["O", 0.8885, 0.5439, 0.6434], ["Sr", 0.8899, 0.8105, 0.8186], ["O", 0.1716, 0.7876, 0.6648], ["Sr", 0.8535, 0.1544, 0.8749], ["Lu", 0.8752, 0.8286, 0.7225], ["Sr", 0.658, 0.4219, 0.8727], ["Lu", 0.0728, 0.9791, 0.8891], ["Sr", 0.2554, 0.5166, 0.6939], ["O", 0.4105, 0.7695, 0.7086], ["Lu", 0.6752, 0.4792, 0.9397], ["O", 0.8909, 0.2233, 0.7966], ["O", 0.4977, 0.0163, 0.5979], ["O", 0.5918, 0.0046, 0.7739], ["Sr", 0.8476, 0.9683, 0.9369], ["Sr", 0.8436, 0.0816, 0.7551], ["O", 0.7442, 0.3545, 0.9124], ["Lu", 0.2972, 0.0728, 0.8233], ["O", 0.6331, 0.6677, 0.6559], ["O", 0.0143, 0.5543, 0.7931], ["N", 0.5971, 0.396, 0.7559], ["N", 0.756, 0.1617, 0.6541], ["Lu", 0.9416, 0.3953, 0.8215], ["N", 0.6073, 0.3009, 0.9651], ["O", 0.7307, 0.2644, 0.8393], ["Lu", 0.8339, 0.3456, 0.6235], ["N", 0.4305, 0.6138, 0.7756], ["O", 0.6765, 0.8071, 0.7374], ["Sr", 0.4553, 0.0291, 0.8806]]}, "definitions": "The barrier for holes is the channel's valence edge less the insulator's, and that for electrons is the insulator's conduction edge less the channel's. By our own rule, the glass's valence edge passes over one filled level for every 20 anions, which in oxides usually puts it 0.2 to 0.7 eV under the highest, and with nitrogen can put it further. Its conduction edge passes over up to as many empty levels that are spread over fewer than ten atoms.", "run_times": ["r²SCAN and HSE06 on the channel's crystal (8 atoms): 8 s on 16 vCPUs (Intel Xeon).", "melt, quench and vibrations of the glass with PET-MAD, 6 runs (98 atoms): 769 to 1,859 s each on 4 vCPUs (AMD EPYC, Intel Xeon).", "r²SCAN relaxation of the glass in the DFT code, 6 runs (98 atoms): 240 to 735 s each on 16 vCPUs (AMD EPYC).", "levels of the glass in the DFT code, once with HSE06 and twice with dielectric-dependent PBE0, 6 runs (98 atoms): 498 to 1,019 s each on 16 vCPUs (AMD EPYC, Intel Xeon).", "melt and quench of the insulator on the channel with PET-MAD, 10 runs (273 atoms): 699 to 1,386 s each on 16 vCPUs (AMD EPYC, Intel Xeon).", "r²SCAN relaxation of the stack in the DFT code, 10 runs (369 atoms): 348 to 1,067 s each on 16 vCPUs (AMD EPYC, Intel Xeon)."]}